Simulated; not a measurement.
{"material": "amorphous Zr₇₆Si₁₃Al₁₁ oxide", "family": "amorphous high-κ oxides", "design": {"base": "Zr", "second": "Si", "second_percent": 13, "third": "Al", "third_percent": 11, "fourth": null, "fourth_percent": 0, "nitrogen": 0}, "nominal_atomic_percent": {"Al": 3.74, "O": 66.04, "Si": 4.41, "Zr": 25.81}, "method": "One cell of this glass, which learned potentials quenched from the melt and DFT then relaxed. One cell's values scatter about the glass's. Springs kept the hot anions from pairing. So fast a quench leaves more disorder than a real glass has, and the composition may really crystallise or unmix. VASP then calculated the cells in r²SCAN+rVV10 at one k-point, without spin. A cell counts as relaxed if no force is over 0.15 eV/Å. A learned potential proposes how the ions follow a strain or a field, and directions in which it slides are pinned. That can leave one cell's modulus a fifth too high. The moduli are Voigt's averages, an upper bound. Neighbours are counted within 1.32 times the cation's usual distance to its three nearest anions, and their means are over the cations. The mean bond length averages each kind of bond's median. The formation energy is from the elements' crystals and molecules, whose runs had their own cutoff and k-meshes, with no correction. The electrons' responses are plain r²SCAN's. The spectrum is of independent electrons on a finer mesh, with the empty bands raised by HSE06's shift. Tauc's line is fitted where α is 30,000 to 200,000 per cm, and no gap is given where it ends well below the cells' lowest transitions. The index is at 633 nm, from ε∞ in a finite field, with that spectrum's dispersion.", "check_against_measurements": {"summary": "Against measurements on dense films and bulk glasses of oxides and oxynitrides, this method's mean error, and its root-mean-square error in a change, were: density 1% low and 5% (45 cases); Young's modulus 18% low and 21% (29 cases); index 1% high and 3% (34 cases); dielectric constant κ 3% low and 37% (76 cases); Tauc gap 13% low and 23% (31 cases, and 1 with no value). Over amorphous materials of all sorts, they were 1% high and 2% for 50 bond lengths, and 1% high and 13% for 53 coordination numbers. No formation energy or thermal conductivity was compared.", "properties": {"density": {"bar": "met", "least_change_taken_as_resolved": "12%"}, "Young's modulus": {"bar": "missed, with an error in a change of 21% (23% among films), against a bar of 11% and 64% for predicting no change", "least_change_taken_as_resolved": "26%"}, "refractive index": {"bar": "missed, with an error in a change of 4.1% among films, against a bar of 3.5% and 19% for predicting no change", "least_change_taken_as_resolved": "7%"}, "dielectric constant κ": {"bar": "missed, with an error in a change of 37% (45% among films), against a bar of 15% and 90% for predicting no change", "least_change_taken_as_resolved": "57%"}, "Tauc gap": {"bar": "missed, with an error in a change of 23%, against a bar of 9% and 39% for predicting no change", "least_change_taken_as_resolved": "26%"}, "mean bond length": {"bar": "missed, with an error in a change of 2.7% among films, against a bar of 2% and 22% for predicting no change", "least_change_taken_as_resolved": "4%"}, "mean coordination number": {"bar": "missed, with an error in a change of 13% (15% among films), against a bar of 10% and 69% for predicting no change", "least_change_taken_as_resolved": "17%"}}}, "known_limit": "In the comparison with measurements, five of nine films with much La or Zr had a calculated κ of 1.6 to 1.8 times the measured one, though two of LaLuO₃ had a third too little. So a rise in κ that comes from adding either may not be real.", "atoms_in_the_cell": {"Al": 2, "O": 65, "Si": 5, "Zr": 26}, "density_g_per_cm3": 4.949, "youngs_modulus_gpa": 127.813, "mean_coordination": 6.03, "mean_bond_length_angstrom": 2.063, "formation_energy_ev_per_atom": -3.521, "bulk_modulus_gpa": 122.508, "shear_modulus_gpa": 48.191, "failures": [], "structure_from_the_learned_potential": {"cubic_cell_side_angstrom": 10.677, "positions_angstrom": {"Al": [[10.181, 1.867, 3.205], [1.823, 2.221, 4.835]], "O": [[7.302, 10.17, 10.427], [6.395, 3.349, 1.906], [2.487, 3.546, 3.717], [1.447, 5.604, 0.376], [7.019, 8.823, 7.755], [1.405, 0.993, 3.31], [8.84, 4.837, 4.961], [5.334, 4.556, 4.251], [7.107, 3.366, 5.853], [6.56, 10.466, 2.594], [4.372, 6.802, 5.216], [7.09, 5.589, 0.305], [5.67, 1.492, 6.992], [6.948, 4.045, 8.533], [5.783, 1.923, 4.232], [10.607, 2.326, 4.892], [5.125, 3.912, 10.343], [9.796, 10.251, 0.039], [0.41, 2.944, 2.024], [1.145, 0.437, 6.016], [2.968, 3.708, 1.279], [10.364, 8.57, 8.553], [0.386, 7.897, 4.844], [1.995, 2.797, 6.583], [9.374, 3.095, 7.507], [4.905, 5.511, 1.768], [9.115, 4.258, 10.553], [8.624, 2.577, 2.984], [3.414, 1.226, 5.069], [3.263, 4.424, 8.938], [6.401, 7.709, 1.45], [1.05, 8.354, 10.639], [9.329, 6.663, 6.513], [9.671, 0.102, 3.286], [1.134, 1.873, 10.363], [2.504, 6.679, 2.698], [7.858, 0.926, 5.534], [4.336, 4.424, 6.687], [2.229, 10.478, 0.673], [9.618, 9.92, 5.813], [8.781, 8.358, 2.97], [9.476, 6.938, 0.392], [6.53, 5.96, 6.221], [10.465, 5.896, 2.989], [4.545, 9.736, 7.255], [4.131, 9.378, 2.195], [0.067, 1.089, 8.371], [2.08, 6.886, 8.297], [3.644, 1.633, 8.54], [8.735, 1.873, 10.306], [7.719, 8.191, 5.245], [0.524, 4.704, 8.602], [8.788, 6.159, 8.81], [8.356, 0.202, 8.27], [7.439, 5.808, 2.946], [6.15, 1.714, 9.606], [2.739, 9.274, 4.55], [3.655, 7.365, 10.665], [4.828, 7.195, 7.817], [1.782, 5.672, 5.623], [2.222, 9.821, 8.278], [5.783, 9.766, 4.93], [4.838, 9.663, 9.872], [4.045, 1.499, 2.241], [0.854, 8.917, 2.474]], "Si": [[5.118, 5.369, 5.636], [6.527, 1.869, 5.678], [6.408, 6.129, 1.736], [8.578, 5.784, 10.359], [8.579, 0.323, 9.881]], "Zr": [[2.106, 1.71, 1.5], [4.948, 3.215, 8.439], [7.063, 3.255, 10.627], [4.468, 0.081, 3.772], [5.82, 9.482, 1.02], [1.223, 4.79, 2.302], [2.364, 7.228, 4.601], [9.861, 1.293, 6.535], [8.957, 8.536, 7.174], [3.551, 5.255, 0.042], [0.428, 6.768, 9.333], [3.606, 8.293, 8.745], [6.063, 10.64, 8.523], [2.137, 4.655, 7.249], [7.848, 9.953, 4.114], [10.388, 2.967, 9.359], [4.484, 3.455, 2.754], [5.797, 8.141, 6.268], [7.48, 3.846, 3.77], [9.926, 8.67, 1.401], [8.209, 4.843, 7.039], [3.031, 0.624, 7.009], [9.255, 6.727, 4.383], [1.002, 10.435, 9.705], [2.547, 8.39, 1.421], [0.653, 9.897, 4.433]]}}, "structure_relaxed_by_dft": {"cubic_cell_side_angstrom": 10.656, "positions_angstrom": {"Al": [[10.15, 1.837, 3.148], [1.807, 2.212, 4.809]], "O": [[7.282, 10.161, 10.366], [6.376, 3.361, 1.903], [2.456, 3.518, 3.686], [1.43, 5.601, 0.37], [6.987, 8.83, 7.756], [1.41, 0.971, 3.304], [8.837, 4.814, 4.967], [5.315, 4.532, 4.262], [7.091, 3.369, 5.851], [6.575, 10.467, 2.571], [4.368, 6.79, 5.228], [7.067, 5.595, 0.319], [5.683, 1.474, 6.971], [6.944, 4.039, 8.529], [5.771, 1.913, 4.218], [10.568, 2.271, 4.849], [5.132, 3.945, 10.311], [9.775, 10.256, 0.006], [0.402, 2.913, 1.98], [1.125, 0.412, 6.029], [2.971, 3.706, 1.267], [10.359, 8.569, 8.523], [0.4, 7.873, 4.849], [1.97, 2.77, 6.571], [9.371, 3.098, 7.496], [4.878, 5.515, 1.776], [9.112, 4.288, 10.555], [8.609, 2.579, 2.934], [3.401, 1.233, 5.056], [3.19, 4.29, 8.945], [6.397, 7.723, 1.472], [1.018, 8.351, 10.636], [9.333, 6.665, 6.52], [9.654, 0.059, 3.151], [1.186, 1.89, 10.314], [2.492, 6.651, 2.703], [7.867, 0.944, 5.483], [4.322, 4.433, 6.712], [2.203, 10.445, 0.695], [9.583, 9.899, 5.751], [8.758, 8.32, 2.999], [9.434, 6.986, 0.421], [6.534, 5.946, 6.209], [10.436, 5.864, 2.993], [4.522, 9.68, 7.217], [4.124, 9.351, 2.194], [0.07, 1.088, 8.365], [2.094, 6.842, 8.291], [3.706, 1.534, 8.53], [8.729, 1.895, 10.261], [7.699, 8.172, 5.268], [0.493, 4.723, 8.562], [8.764, 6.176, 8.811], [8.344, 0.23, 8.208], [7.402, 5.798, 2.964], [6.145, 1.727, 9.607], [2.739, 9.272, 4.579], [3.644, 7.34, 10.64], [4.86, 7.154, 7.838], [1.776, 5.632, 5.59], [2.21, 9.767, 8.251], [5.787, 9.758, 4.908], [4.802, 9.653, 9.857], [4.047, 1.49, 2.23], [0.865, 8.862, 2.503]], "Si": [[5.115, 5.354, 5.644], [6.526, 1.869, 5.658], [6.38, 6.14, 1.748], [8.559, 5.817, 10.37], [8.561, 0.342, 9.826]], "Zr": [[2.115, 1.704, 1.488], [4.938, 3.191, 8.436], [7.072, 3.274, 10.611], [4.443, 0.075, 3.763], [5.81, 9.492, 1.013], [1.214, 4.778, 2.29], [2.363, 7.21, 4.606], [9.831, 1.298, 6.536], [8.925, 8.541, 7.165], [3.539, 5.234, 0.01], [0.413, 6.767, 9.317], [3.612, 8.258, 8.724], [6.003, 10.638, 8.507], [2.119, 4.629, 7.232], [7.829, 9.922, 4.107], [10.388, 2.977, 9.361], [4.483, 3.462, 2.738], [5.789, 8.123, 6.256], [7.474, 3.836, 3.766], [9.895, 8.731, 1.44], [8.21, 4.839, 7.047], [3.006, 0.594, 6.974], [9.247, 6.707, 4.392], [1.006, 10.414, 9.676], [2.537, 8.357, 1.42], [0.648, 9.872, 4.421]]}}, "run_times": ["melt and quench on the learned potential PET-MAD-S 1.6 (with VASP's single points, to correct its pressure), 6 runs (98 to 103 atoms): 6,033 to 8,290 s each on 4 vCPUs (AMD EPYC).", "r²SCAN+rVV10 relaxation in VASP, 6 runs (98 to 103 atoms): 272 to 501 s each on 16 vCPUs (AMD EPYC, Intel Xeon).", "r²SCAN response to a field in VASP, 4 runs (100 to 103 atoms): 1,033 to 2,156 s each on 16 vCPUs (AMD EPYC, Intel Xeon).", "r²SCAN+rVV10 force constants in VASP, 4 runs (100 to 103 atoms): 447 to 573 s each on 16 vCPUs (AMD EPYC, Intel Xeon).", "r²SCAN+rVV10 elastic constants in VASP, 6 runs (98 to 103 atoms): 648 to 1,233 s each on 16 vCPUs (AMD EPYC).", "HSE06 levels in VASP, 4 runs (100 to 103 atoms): 281 to 313 s each on 16 vCPUs (AMD EPYC).", "r²SCAN optical spectrum in VASP, 4 runs (100 to 103 atoms): 569 to 987 s each on 16 vCPUs (AMD EPYC, Intel Xeon)."]}